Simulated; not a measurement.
{"formula": "BaCo2(PO4)2", "space_group": "P-3", "property": "electric field gradients and quadrupole couplings", "method": {"name": "r²SCAN+U (U = 2.3 eV on Co)", "program": "dft", "known_error": "In our tests on 74 crystals, none a known magnet or with a U, 83 quadrupole couplings lay typically 10% from the measured ones, but small ones can be far off, and in four salts with nearly degenerate d orbitals Fe's Mössbauer splittings were mostly 1.6 to 3 times too large."}, "notes": ["The gradients are for atoms at rest. Vzz is the tensor's principal value of largest size. A coupling is the size of eQVzz/h, for the isotope's tabulated quadrupole moment Q (Stone, IAEA, INDC(NDS)-0833, 2021). A site's number counts its element's sites in the structure's order.", "The gradients are those of the magnetic state, whose order, uneven filling of the orbitals or slight distortion can give a site a gradient or an asymmetry that the structure's symmetry forbids. Where it makes a site's atoms differ, the largest is given. An NQR line leaves out the hyperfine field of that order, which would split it.", "The remaining notes are on the crystal's structure and ground state.", "A real form can lie above another if it is made at high pressure or temperature. DFT can also misrank two forms, as r²SCAN puts rutile above anatase, and hcp Co above bcc.", "In our tests on oxides, the gap in r²SCAN with a U missed measured ones by 0.5 eV on average, and was about as often too wide as too narrow.", "r²SCAN+U can choose the wrong magnetic order, or give one to a crystal that really has none."], "caution": "The crystal's structure or ground state is in some doubt; see the notes after the results.", "values": {"sites": {"Ba": {"Vzz_1e21_V_per_m2": -1.66, "asymmetry": 0.0, "isotope": "137Ba", "quadrupole_coupling_size_MHz": 9.47, "highest_NQR_line_MHz": 4.74}, "Co": {"Vzz_1e21_V_per_m2": 2.06, "asymmetry": 0.0, "Vzz_axis": "along c (towards a neighbouring O)", "isotope": "59Co", "quadrupole_coupling_size_MHz": 20.9, "highest_NQR_line_MHz": 4.48}, "P": {"Vzz_1e21_V_per_m2": -0.7, "asymmetry": 0.0}, "O1": {"Vzz_1e21_V_per_m2": 10.7, "asymmetry": 0.0, "isotope": "17O", "quadrupole_coupling_size_MHz": 6.6, "highest_NQR_line_MHz": 1.98}, "O2": {"Vzz_1e21_V_per_m2": 8.49, "asymmetry": 0.38, "isotope": "17O", "quadrupole_coupling_size_MHz": 5.25, "highest_NQR_line_MHz": 1.53}}}, "structure": {"cell": {"a": 5.341, "c": 8.11}, "sites": [["Ba", "1a", 0, 0, 0], ["Co", "2d", "1/3", "2/3", 0.3083], ["P", "2d", "1/3", "2/3", 0.7287], ["O", "2d", "1/3", "2/3", 0.5432], ["O", "6g", 0.0381, 0.4302, 0.7979]], "relaxed_in": "r²SCAN+U (U = 2.3 eV on Co)", "starting_structure": "a calculated one from the Materials Project"}, "ground_state": {"method": "r²SCAN+U", "program": "dft", "energy_above_hull_meV_per_atom": 24, "magnetic_order": "antiferromagnetic"}, "notes_on_the_results": {"notes": ["By Löwdin's projections, Co's d orbitals hold 7.22 electrons, and dxy + dx²−y² − (dxz + dyz)/2 − dz² is +0.17, with z along the axis of Vzz. These counts move charge from anions to cations, so they compare only between sites with like neighbours, and to about 0.03 electron. A positive imbalance makes Vzz more positive, but uneven p orbitals, which aren't counted, often outweigh it.", "The remaining notes are on the crystal's structure and ground state.", "The crystal lies 24 meV per atom above another structure of this formula, a measured one (COD 2007824) in space group R-3.", "The electrons with a U may settle in several states, and this is the lowest that a search found in this cell."]}, "run_times": {"this_property": ["r²SCAN+U single point with electric field gradients (13 atoms, 192 k-points, spin-polarised): 20 s on 16 vCPUs (AMD EPYC).", "r²SCAN+U single point (13 atoms, 192 k-points, spin-polarised): 21 s on 16 vCPUs (AMD EPYC).", "Together these used 11 vCPU-minutes."]}}